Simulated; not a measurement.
{"formula": "Ti2V4Al3", "space_group": "C2/m", "property": "plasma frequency and Fermi velocity", "method": {"name": "r²SCAN", "program": "The DFT code and BoltzTraP2 26.3.1", "known_error": "In our tests on 28 metals, its plasma frequencies missed the measured ones by 13% in the median and were mostly too high, most of all in the magnets Fe and FeSn, at 1.7 and 2.6 times the measured."}, "notes": ["BoltzTraP2 interpolated the bands from 1527 irreducible k-points. The sums over the Fermi surface are at 300 K, without spin–orbit coupling. The plasma frequency is Drude's, unscreened. All electrons are taken to have one mean free path λ, which isn't calculated. Correlations that make electrons heavier are left out.", "These are the figures of the magnetic order that is given, and can change much with that order.", "The remaining notes are on the crystal's structure and ground state.", "r²SCAN can give a metal moments that are too large, or that the real one lacks, and can choose the wrong order.", "r²SCAN's large moments on V made several metals' volumes over 5% too large in our tests."], "caution": "The crystal's structure or ground state is in some doubt; see the notes after the results.", "values": {"plasma_frequency_eV": 2.1, "rms_fermi_velocity_1e5_m_per_s": 1.99, "resistivity_times_mean_free_path_1e-16_ohm_m2": 24.2, "lowest_plasma_frequency_eV": 1.17, "highest_plasma_frequency_eV": 2.54, "resistivity_times_mean_free_path_along_best_axis_1e-16_ohm_m2": 16.6, "resistivity_times_mean_free_path_along_worst_axis_1e-16_ohm_m2": 62.3}, "structure": {"cell": {"a": 9.295, "b": 4.348, "c": 8.067, "beta": 122.84}, "sites": [["Ti", "4i", 0.3254, 0, 0.7771], ["V", "4i", -0.0002, 0, 0.6622], ["V", "4i", 0.3417, 0, 0.1148], ["Al", "2a", 0, 0, 0], ["Al", "4i", 0.3428, 0, 0.4501]], "relaxed_in": "r²SCAN", "starting_structure": "a calculated one from the Alexandria database"}, "ground_state": {"method": "r²SCAN", "program": "dft", "energy_above_hull_meV_per_atom": 90, "magnetic_order": "antiferromagnetic"}, "notes_on_the_results": {"notes": ["The plasma frequency is 2.54 eV along b, 2.34 at 3° from the normal to the ab plane and 1.17 at 3° from a, with a root mean square of 2.10. On their own k-mesh, these sums have 0.65 states per eV and atom at the Fermi level.", "The resistivity times λ is 16.6 × 10⁻¹⁶ Ω m² along b, 21.0 normal to the ab plane and 62.3 along a, with a harmonic mean of 24.2.", "The remaining notes are on the crystal's structure and ground state.", "The crystal's relaxation moved far from the starting structure."]}, "run_times": {"this_property": ["r²SCAN single point with band energies, 9 runs (18 atoms, 324 k-points, spin-polarised): from 29 s (bands at 85 k-points) to 1.9 min (bands at 320 k-points) on 16 vCPUs (Intel Xeon), summing to 13 min.", "BoltzTraP2, band interpolation and Boltzmann transport, 4 runs (18 atoms): from 5 s (16 bands, 85 irreducible k-points) to 14 s (18 bands, 1,527 irreducible k-points) on 4 vCPUs (AMD EPYC), summing to 29 s.", "Together these used 3.5 vCPU-hours."]}}